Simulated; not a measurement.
{"formula": "CePd2Zn3", "space_group": "P6/mmm", "property": "Bader charges", "method": {"name": "r²SCAN, with Bader's analysis of the density", "program": "our DFT code", "known_error": "In our tests on over 100 crystals, our DFT code's and VASP's mean charges of an element differed by 0.01 e in the median, and by about 0.3 e at most, in perchlorates, where our DFT code's match a calculation with all the electrons."}, "notes": ["A Bader charge is not an oxidation state: in a salt it's usually smaller, and in an alloy it also counts how the atoms share the space.", "Our own script averages the atoms' charges, and gives any maximum of the density on a bond between two like atoms of a non-metal or metalloid to those atoms.", "Electrons between the atoms, as in an electride, count as an atom's unless the density has a maximum there.", "The remaining notes are on the crystal's structure and ground state.", "r²SCAN leaves the 4f electron of trivalent Ce at the Fermi level, which can make an insulator a metal. A partly filled 4f shell has several states in r²SCAN, and a calculation can end in one that is up to 0.1 eV per atom above the lowest.", "r²SCAN can give a metal moments that are too large, or that the real one lacks, and can choose the wrong order."], "caution": "The crystal's structure or ground state is in some doubt; see the notes after the results.", "values": {"mean_charges_e": {"Ce": 1.5, "Pd": -0.78, "Zn": 0.02}, "mean_basin_volumes_Å3": {"Ce": 21.4, "Pd": 19.3, "Zn": 15.4}}, "structure": {"cell": {"a": 5.348, "c": 4.291}, "sites": [["Ce", "1a", 0, 0, 0], ["Pd", "2c", "1/3", "2/3", 0], ["Zn", "3g", 0.5, 0, 0.5]], "relaxed_in": "r²SCAN", "starting_structure": "a calculated one from the Materials Project"}, "ground_state": {"method": "r²SCAN", "program": "our DFT code", "energy_above_hull_meV_per_atom": 0, "magnetic_order": "ferromagnetic", "kind_of_order_is_decided_in_this_method": false}, "notes_on_the_results": {"notes": ["The remaining notes are on the crystal's structure and ground state.", "The magnetic order is undecided, since the lowest states are too close to rank with confidence."]}, "run_times": {"this_property": ["Our DFT code, r²SCAN single point with Bader charges (12 atoms, 432 k-points, spin-polarised): 99 s on 16 vCPUs (AMD EPYC)."]}}